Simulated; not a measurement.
{"formula": "Ti3IrTe6", "space_group": "R-3", "property": "magnetic moments under pressure", "method": {"name": "r²SCAN, from cells of slightly less and more volume with the shape and atoms relaxed, at 0 K", "program": "dft", "known_error": "In our tests of r²SCAN on three strongly magnetic metals, the net moment's fall with pressure was within 12% of the measured one in two of them, but three times too small in YFe₂, and in 29 crystals whose d ln m/d ln V was 1 or more, another meta-GGA found no magnetic order in half, and typically differed by a factor of two in the rest."}, "notes": ["The values leave out spin–orbit coupling."], "caution": "The crystal's structure or ground state is in some doubt; see the notes after the results.", "values": {"log_moment_slope_with_log_volume": 7.06, "hydrostatic_bulk_modulus_GPa": 54.5}, "structure": {"cell": {"a": 6.669, "c": 19.055}, "sites": [["Ir", "3a", 0, 0, 0], ["Ti", "3b", 0, 0, 0.5], ["Ti", "6c", 0, 0, 0.1651], ["Te", "18f", -0.0001, 0.3386, 0.0787]], "relaxed_in": "r²SCAN", "starting_structure": "a guess, made by putting other elements into a known structure and scaling its cell"}, "ground_state": {"method": "r²SCAN", "program": "dft", "energy_above_hull_meV_per_atom": 118, "magnetic_order": "antiferromagnetic"}, "notes_on_the_results": {"notes": ["With 2% less and more volume (steps of 0.02 in ln V), and the shape and atoms relaxed, in the same magnetic order, the pressure changes by +1.15 and −1.03 GPa, which is a bulk modulus of 54.5 GPa. Each 1% of volume changes a by 0.38% and c by 0.25%.", "The integral of the spin density's size, which is 0.18 μB per atom, changes by −15.09% when squeezed and by +13.16% when stretched, so d ln m/d ln V is 7.06.", "The remaining notes are on the crystal's structure and ground state.", "DFT often gives a metal weak moments that the real one lacks, so this one's may not be real."]}, "run_times": {"this_property": ["r²SCAN relaxation in a fixed cell, 7 runs (20 atoms, 242 k-points, spin-polarised): from 74 s (3 steps) to 3.9 min (2 steps) on 16 vCPUs, summing to 16 min."]}}